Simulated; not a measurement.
{"material": "WSTe on MoSeS", "family": "stacked monolayers of transition-metal dichalcogenides", "design": {"first": "MoSeS", "second": "WSTe"}, "what": "The band offsets of one monolayer on another. The barrier for an electron is the second sheet's conduction edge less the first's, and for a hole the first's valence edge less the second's. Where a sheet's two faces are of different elements, the one named last faces the other sheet. A polar sheet's free structure may be given either way up. No sheet's stability was tested. Structures are Cartesian, in Å.", "method": "Each free sheet is relaxed in r²SCAN+rVV10 within its structure type, after a rough relaxation in PBEsol. Its band edges against the vacuum are HSE06's, with r²SCAN's shift by spin–orbit coupling. A slightly strained common cell, relaxed in r²SCAN+rVV10, adds the dipole that joining makes. It stands for a twisted or incommensurate stack, on which the spacing and binding depend. The sheets' mixing of states and screening of each other are left out, as are excitons, and an alloy is one ordered cell. All is in VASP, without spin polarisation.", "check_against_measurements": {"summary": "Five measured barriers for electrons, all between dichalcogenides of Mo, W or Pt, were missed by 0.07 eV on average, and the difference between two that share a sheet by 0.13 eV, against 0.29 for predicting no change. Three are differences of excitons' energies that neglect their binding, so are probably too small (Baranowski 2017, Catanzaro 2023, Zhao 2024), one is converted from a valence offset (Li 2021, with Goryca 2019's gaps), and the only one from tunnelling spectra was missed by 0.26 eV (Zhang 2025). No polar sheet, no sheet of Zr, Hf or Pd, and no gap or binding energy was checked.", "properties": {"barrier for electrons": {"bar": "missed, with only five measured junctions and four independent changes, where it asks for six of each (their error in a change was 0.13 eV, against 0.29 for predicting none)", "least_change_taken_as_resolved": "0.3 eV"}}, "failed": {"barrier for holes": "an error in a change of 1.12 eV, against a bar of 0.35 and 1.07 for predicting no change, mostly through three doubtful measurements among nine"}}, "caution": "Some of these results are doubtful; see the notes after them.", "first": {"name": "MoSeS", "formula": "MoSeS", "structure_type": "trigonal prisms, like MoS₂", "edges_against_the_facing_vacuum_eV": {"r2SCAN": {"valence": -6.197, "conduction": -4.538}, "HSE06": {"valence": -6.444, "conduction": -4.41}, "HSE06_with_spin_orbit_shift": {"valence": -6.354, "conduction": -4.416}}, "edges_in_this_cell's_zone": ["K", "K"], "gap_eV": 1.938, "least_direct_gap_eV": 1.938, "vacuum_rise_from_far_to_facing_side_eV": 0.748, "before_relaxing": {"symbols": ["S", "Mo", "Se"], "cell": [[3.1571, 0.0, 0.0], [-1.57855, 2.734129, 0.0], [0.0, 0.0, 17.374148]], "positions": [[-0.0, 1.822753, 7.0], [0.0, 0.0, 8.576602], [-0.0, 1.822753, 10.374148]]}, "relaxed": {"symbols": ["S", "Mo", "Se"], "cell": [[3.239897, 0.0, 0.0], [-1.619949, 2.805833, 0.0], [0.0, 0.0, 17.215508]], "positions": [[-0.0, 1.870555, 7.0], [-0.0, 0.0, 8.522285], [-0.0, 1.870555, 10.215508]]}}, "second": {"name": "WSTe", "formula": "WTeS", "structure_type": "trigonal prisms, like MoS₂", "edges_against_the_facing_vacuum_eV": {"r2SCAN": {"valence": -4.419, "conduction": -3.064}, "HSE06": {"valence": -4.64, "conduction": -2.903}, "HSE06_with_spin_orbit_shift": {"valence": -4.597, "conduction": -2.948}}, "edges_in_this_cell's_zone": ["0.06 Å⁻¹ from Γ", "K"], "gap_eV": 1.649, "least_direct_gap_eV": 1.746, "vacuum_rise_from_far_to_facing_side_eV": -1.481, "before_relaxing": {"symbols": ["S", "W", "Te"], "cell": [[3.1702, 0.0, 0.0], [-1.5851, 2.745474, 0.0], [0.0, 0.0, 17.635568]], "positions": [[0.0, 1.830316, 7.0], [0.0, 0.0, 8.583144], [0.0, 1.830316, 10.635568]]}, "relaxed": {"symbols": ["S", "W", "Te"], "cell": [[3.349885, 0.0, 0.0], [-1.674943, 2.901086, 0.0], [0.0, 0.0, 17.371237]], "positions": [[-0.0, 1.934057, 7.0], [-0.0, 0.0, 8.476005], [-0.0, 1.934057, 10.371237]]}}, "alignment": "type II, with electrons in MoSeS and holes in WSTe, 0.51 eV apart", "barriers_from_first_into_second_eV": {"electron": 1.137, "hole": -1.426}, "stack": {"principal_strains": [[0.0171, 0.0171], [-0.0163, -0.0163]], "spacing_A": 3.634, "rigid_binding_meV_per_A2": 18.63, "rise_of_second_sheet_by_the_dipole_eV": -0.331, "before_relaxing": {"symbols": ["S", "Mo", "Se", "S", "Mo", "Se", "S", "Mo", "Se", "S", "Mo", "Se", "S", "Mo", "Se", "S", "Mo", "Se", "S", "Mo", "Se", "S", "W", "Te", "S", "W", "Te", "S", "W", "Te", "S", "W", "Te", "S", "W", "Te", "S", "W", "Te", "S", "W", "Te"], "cell": [[8.718676, 0.0, 0.0], [-4.359337, 7.550596, 0.0], [0.0, 0.0, 24.078745]], "positions": [[3.736576, 0.719105, 10.215508], [5.604863, 1.078657, 8.693223], [3.736576, 0.719105, 7.0], [3.113814, 3.955075, 10.215508], [4.982101, 4.314626, 8.693223], [3.113814, 3.955075, 7.0], [0.622763, 1.797761, 10.215508], [2.491051, 2.157313, 8.693223], [0.622763, 1.797761, 7.0], [2.491052, 7.191044, 10.215508], [0.0, 0.0, 8.693223], [2.491052, 7.191044, 7.0], [1e-06, 5.033731, 10.215508], [1.868289, 5.393283, 8.693223], [1e-06, 5.033731, 7.0], [6.227626, 2.876418, 10.215508], [-0.622762, 3.23597, 8.693223], [6.227626, 2.876418, 7.0], [-3.113812, 6.112388, 10.215508], [-1.245524, 6.471939, 8.693223], [-3.113812, 6.112388, 7.0], [5.292101, 0.889105, 17.078745], [6.537626, 2.327313, 15.60274], [5.292101, 0.889105, 13.707508], [2.801051, 3.046418, 17.078745], [4.046576, 4.484626, 15.60274], [2.801051, 3.046418, 13.707508], [-2.181049, 7.361044, 17.078745], [3.423813, 1.248657, 15.60274], [-2.181049, 7.361044, 13.707508], [0.310001, 5.203731, 17.078745], [1.555526, 6.641939, 15.60274], [0.310001, 5.203731, 13.707508], [-0.312762, 1.967761, 17.078745], [0.932763, 3.40597, 15.60274], [-0.312762, 1.967761, 13.707508], [3.423814, 6.282388, 17.078745], [0.31, 0.17, 15.60274], [3.423814, 6.282388, 13.707508], [5.914864, 4.125075, 17.078745], [-1.558287, 5.563283, 15.60274], [5.914864, 4.125075, 13.707508]]}, "relaxed": {"symbols": ["S", "Mo", "Se", "S", "Mo", "Se", "S", "Mo", "Se", "S", "Mo", "Se", "S", "Mo", "Se", "S", "Mo", "Se", "S", "Mo", "Se", "S", "W", "Te", "S", "W", "Te", "S", "W", "Te", "S", "W", "Te", "S", "W", "Te", "S", "W", "Te", "S", "W", "Te"], "cell": [[8.718676, 0.0, 0.0], [-4.359337, 7.550596, 0.0], [0.0, 0.0, 24.23177]], "positions": [[3.735613, 0.721096, 10.184609], [5.604254, 1.078354, 8.675235], [3.73649, 0.719117, 7.001266], [3.116477, 3.958033, 10.180403], [4.982992, 4.314497, 8.676036], [3.113771, 3.955039, 7.001021], [0.627045, 1.796908, 10.179898], [2.491609, 2.158033, 8.675558], [0.622404, 1.797625, 7.001007], [2.488536, 7.193884, 10.182686], [-0.000128, -0.000325, 8.677056], [2.49133, 7.190628, 7.001193], [-0.002022, 5.032602, 10.172918], [1.86827, 5.393755, 8.675502], [1.4e-05, 5.033726, 7.0], [6.227796, 2.87205, 10.183513], [-0.62273, 3.234963, 8.67525], [6.227663, 2.876585, 7.001191], [-3.115269, 6.110752, 10.183582], [-1.246372, 6.472436, 8.675938], [-3.113759, 6.112725, 7.001291], [5.292509, 0.888411, 17.23068], [6.536905, 2.327865, 15.735925], [5.29298, 0.889833, 13.812281], [2.800765, 3.046775, 17.23136], [4.045833, 4.484411, 15.735156], [2.800046, 3.042673, 13.815973], [-2.180896, 7.361304, 17.230384], [3.424197, 1.247894, 15.736232], [-2.180223, 7.362125, 13.813416], [0.30964, 5.203908, 17.231664], [1.557636, 6.642651, 15.73624], [0.31202, 5.204783, 13.820673], [-0.313167, 1.967486, 17.231417], [0.932567, 3.405374, 15.737269], [-0.31647, 1.968894, 13.81643], [3.424005, 6.282191, 17.23177], [0.310295, 0.169987, 15.735753], [3.425373, 6.280718, 13.814279], [5.914241, 4.125511, 17.230212], [-1.558537, 5.56392, 15.736243], [5.914411, 4.126466, 13.813966]]}}, "notes_on_the_results": {"warnings": ["Whatever its alignment is said to be, the junction has next to no gap, by HSE06's or r²SCAN's edges or at the k-points of the strained stack. Electrons can then cross between the sheets, which the stack's coarse k-mesh counts badly, so the dipole, the barriers and the type of alignment are unreliable."]}, "run_times": ["r²SCAN+rVV10 relaxation of a free sheet in VASP, on 10×10 k-points, 2 runs (3 atoms): 247 to 259 s each on 16 vCPUs (AMD EPYC, Intel Xeon).", "r²SCAN and HSE06 bands of a free sheet in VASP, on 18×18 k-points, 2 runs (3 atoms): 279 to 421 s each on 16 vCPUs (AMD EPYC, Intel Xeon).", "r²SCAN bands of a free sheet with spin–orbit coupling in VASP, on 36×36 k-points, 2 runs (3 atoms): 406 to 435 s each on 16 vCPUs (Intel Xeon).", "r²SCAN+rVV10 search for the stack's spacing in VASP, on 3×3 k-points (42 atoms): 1,617 s on 16 vCPUs (AMD EPYC).", "r²SCAN+rVV10 relaxation of the stack in VASP, on 3×3 k-points (42 atoms): 1,502 s on 16 vCPUs (AMD EPYC).", "r²SCAN+rVV10 energy and dipole of the stack in VASP, on 3×3 k-points (42 atoms): 1,146 s on 16 vCPUs (AMD EPYC).", "r²SCAN+rVV10 energy and dipole of the stack's lower sheet in VASP, on 3×3 k-points (21 atoms): 361 s on 16 vCPUs (AMD EPYC).", "r²SCAN+rVV10 energy and dipole of the stack's upper sheet in VASP, on 3×3 k-points (21 atoms): 260 s on 16 vCPUs (AMD EPYC)."]}